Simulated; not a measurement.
{"property": "charge levels of a point defect", "host": "wurtzite GaN", "formula": "GaN", "space_group": "P6_3mc", "defect": "Be on a site of Ga", "symbol": "Be_Ga", "method": "The defects' values and the gaps are calculated by DFT, and not measured. The main ones are the hybrid HSE06's, with r²SCAN's beside them where those were obtained. The program is the DFT code, a plane-wave PAW code, at 420 eV, with one mean-value k-point in each supercell. In every functional the cell is held at r²SCAN's lattice, and the host's sites and the distances between them are r²SCAN's. At each charge r²SCAN relaxed many starts in the small cell (sites, bonds made or broken, spins and random moves), and the best of those in the main cell. HSE06 then relaxed the best few at the charges that might be stable, with further starts where a carrier might settle on one atom. Charged cells have Kumagai and Oba's correction (Phys. Rev. B 89, 195205), by our own code, with the static permittivity. Band edges are the perfect crystal's in the same functional, a hybrid's from a coarse mesh plus r²SCAN's change to a fine one, and they aren't shifted to the measured gap. As a check of the size, r²SCAN's lowest structures were relaxed again in the large cell. There is no spin–orbit coupling, dispersion term or vibrational energy. Each run's spin is collinear and fixed. Open shells with no net spin were tried only on dangling bonds in a covalent crystal, or where some moments had turned over by themselves. Holes on separate anions were mostly tried only with parallel spins, so their net spin is undecided.", "known_error": "Against 60 measured levels of pairs, most of them in Si and none a deep one in an oxide, this method's HSE06 missed by 0.09 eV on average and by at most 0.42, so close levels or spins may be in the wrong order, and 14 of the 60 came out metastable or at or beyond a band's edge. Against 18 measured binding energies HSE06 missed by 0.21 eV on average and by at most 0.74, nearly always binding too strongly. Other functionals' values weren't checked against measurements. Levels in wide-gap oxides and nitrides are probably less sure, since they move with the share of exact exchange. The large cell moved about 95% of r²SCAN's levels and bindings by 0.09 eV or less, though it tends to move a layered host's further. Searching 61 defects again, with three times the random moves, found a lower state in HSE06 for 5 of them, by 0.2 to 0.5 eV, and at 7 of 183 stable charges.", "definitions": "Each charge has the lowest sites, shape and spin that were found for it, so a level may join states on unlike sites. Levels are thermodynamic. Stable charges, structures and unlabelled values are HSE06's. A level at or just beyond an edge is of a localised state, and may lie inside the real gap, above all where HSE06's is too narrow. Another functional's values are for the same charges, from its own valence band, and may lie outside its own gap. They're left out where no such state was obtained in it, or its lowest isn't counted. A state isn't counted if a carrier has over 30% of its weight spread on the far half of the atoms, so shallow, hydrogen-like levels are missing, and such a donor or acceptor shows as charged across the gap. Nor is one in which the host breaks down at an extreme charge, by joining its anions with more holes than the parts bring or by further atoms leaving their sites, though most that have a milder charge's shape do count, as do most pairs with v_O at +2. Such states weren't searched in full. A state's energy is its cell's less the perfect cell's, with its electrons exchanged at the valence band's top and no reservoir for its atoms. Its nearest atoms are in Å from its middle. An atom's moment is the spin in its share of the cell, which can be a neighbour's dangling bond's. A small v is a vacancy.", "notes_with_values_in_HSE06_unless_they_name_another_method": [], "band_gap_eV": {"HSE06": 3.2, "r2SCAN": 2.35}, "stable_charges_in_HSE06": [0, -1], "charge_transition_levels": [{"transition": "(0/-1)", "above_valence_band_eV": {"HSE06": 0.41, "r2SCAN": -0.09}, "below_conduction_band_in_HSE06_eV": 2.79}], "states": [{"method": "HSE06", "charge": 0, "stable_for_fermi_levels_eV": [0.0, 0.41], "net_spin_μB": 1, "structure": "One Be lies 0.44 Å from a 4-fold site of Ga, with 3 N at 1.71 Å. Its largest moments, in μB, are 0.79 on N.", "energy_eV": {"HSE06": 3692.196}, "of_which_Kumagai_Oba_correction_eV": 0, "nearest_atoms": ["Be 0.00 0.00 0.00", "N 1.47 0.85 -0.18", "N -1.48 0.85 -0.18", "N 0.00 -1.70 -0.18", "N 0.00 0.00 2.65"], "next_state_found": {"method": "HSE06", "higher_by_eV": {"HSE06": 0.03}, "net_spin_μB": 1, "structure": "One Be lies 0.42 Å from a 4-fold site of Ga, with 3 N at 1.71 Å. Its largest moments, in μB, are 0.79 on N."}}, {"method": "HSE06", "charge": -1, "stable_for_fermi_levels_eV": [0.41, 3.2], "net_spin_μB": 0, "structure": "One Be lies on a 4-fold site of Ga, with 4 N at 1.83 to 1.84 Å.", "energy_eV": {"HSE06": 3692.603}, "of_which_Kumagai_Oba_correction_eV": 0.257, "nearest_atoms": ["Be 0.00 0.00 0.00", "N 1.49 0.86 -0.60", "N -1.49 0.86 -0.60", "N 0.00 -1.73 -0.60", "N 0.00 0.00 1.84"]}], "search": {"charges_tried": [-3, -2, -1, 0, 1], "r2SCAN_relaxations_in_the_small_cell": 267, "r2SCAN_relaxations_in_the_main_cell": 14, "HSE06_relaxations": 10}, "host_crystal": {"lattice": "relaxed in r²SCAN", "primitive_cell_Å": ["3.1830 0.0000 0.0000", "-1.5915 2.7566 0.0000", "0.0000 0.0000 5.1833"], "atoms_Å": ["Ga 0.0000 1.8377 0.0001", "Ga 1.5915 0.9189 2.5917", "N 0.0000 1.8377 1.9530", "N 1.5915 0.9189 4.5447"], "static_permittivity_in_r2SCAN_xx_yy_zz": [9.6, 9.6, 10.6], "supercells": {"small": {"atoms": 72, "nearest_image_Å": 9.9}, "main": {"atoms": 156, "nearest_image_Å": 12.6, "matrix": [[3, -1, 1], [-2, -3, 2], [1, -2, -2]], "k_point": [0.23, 0.27, 0.25]}, "large": {"atoms": 312, "nearest_image_Å": 16.4}}}, "run_times": ["search of many r²SCAN relaxations, four at a time, in the small cell, 5 runs (72 atoms): 574 to 1,004 s each on 16 vCPUs (AMD EPYC).", "r²SCAN relaxation, in the main cell, 15 runs: 49 to 190 s each on 8 vCPUs (AMD EPYC).", "HSE06 band edges, in the primitive cell (4 atoms): 11 s on 32 vCPUs (AMD EPYC).", "r²SCAN band edges, in the primitive cell, 2 runs (4 atoms): 6 to 9 s each on 32 vCPUs (AMD EPYC).", "HSE06 relaxation, in the main cell, 11 runs: 6 to 24 s each on one H100.", "r²SCAN relaxation, in the large cell: 58 s on 32 vCPUs (AMD EPYC).", "r²SCAN relaxation, in the large cell, 2 runs: 5 to 14 s each on one H100."]}